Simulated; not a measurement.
{"formula": "AlAs", "space_group": "F-43m", "property": "electronic permittivity and Born charges", "method": {"name": "HSE06 perturbation theory, with the ions held, on the structure from r²SCAN", "program": "dft", "known_error": "In our tests of HSE06 on 19 crystals without moments, the electronic permittivity was typically 2% from the measured one, and at worst 35% too low."}, "notes": ["The indices and the reflectance, at normal incidence, hold well below the gap and above the vibrations, and the polarisability is by Clausius and Mossotti's relation.", "The structure's stability wasn't tested in HSE06.", "The remaining notes are on the crystal's structure and ground state.", "The gap in r²SCAN is typically 20 to 30% too narrow, by our tests."], "values": {"electronic_permittivity": 8.16, "refractive_index": 2.86, "principal_refractive_indices": [2.856, 2.856, 2.856], "birefringence": 0.0, "reflectance_below_the_gap": 0.232, "electronic_polarisability_Å3_per_formula_unit": 7.7, "electronic_permittivity_tensor": [[8.16, 0, 0], [0, 8.16, 0], [0, 0, 8.16]], "born_charges_e": [{"site": "Al", "mean": 2.17}, {"site": "As", "mean": -2.17}]}, "measured": ["The measured electronic permittivity is 8.16, at 300 K (quoted by Skelton et al., arXiv:2005.00277, 2020).", "Measured: electronic permittivity 8.16.", "Measured: electronic permittivity 8.16 (300 K).", "Measured: electronic permittivity 8.16 (zincblende).", "Measured: refractive index 3 (at 900 nm).", "Measured: refractive index 3.2 (sphalerite, at 540 nm).", "Measured: refractive index 3.11 (at 633 nm)."], "structure": {"cell": {"a": 5.678}, "sites": [["Al", "4a", 0, 0, 0], ["As", "4c", 0.25, 0.25, 0.25]], "relaxed_in": "r²SCAN", "starting_structure": "a measured one from the Crystallography Open Database"}, "ground_state": {"method": "r²SCAN", "program": "dft", "energy_above_hull_meV_per_atom": 0, "magnetic_order": "none"}, "run_times": {"this_property": ["HSE06 single point (2 atoms, 5×5×5 k-mesh): 3 s on 16 vCPUs (Intel Xeon).", "HSE06 DFPT permittivity and Born charges with their ground state (2 atoms, 5×5×5 k-mesh, 6×6×6 k-mesh for the field's response in a reduced basis, 3×3×3 k-mesh for the exact exchange in that response): 18 s on 16 vCPUs (Intel Xeon).", "Together these used 5.6 vCPU-minutes."]}}